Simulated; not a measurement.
{"formula": "Mg2TiNbN4", "space_group": "P2/m", "property": "Bader charges", "method": {"name": "r²SCAN, with Bader's analysis of the density", "program": "our DFT code", "known_error": "In our tests on over 100 crystals, our DFT code's and VASP's mean charges of an element differed by 0.01 e in the median, and by about 0.3 e at most, in perchlorates, where our DFT code's match a calculation with all the electrons."}, "notes": ["A Bader charge is not an oxidation state: in a salt it's usually smaller, and in an alloy it also counts how the atoms share the space.", "Our own script averages the atoms' charges, and gives any maximum of the density on a bond between two like atoms of a non-metal or metalloid to those atoms.", "Electrons between the atoms, as in an electride, count as an atom's unless the density has a maximum there."], "values": {"mean_charges_e": {"Mg": 1.72, "Ti": 1.99, "Nb": 2.25, "N": -1.92}, "mean_basin_volumes_Å3": {"Mg": 4.6, "Ti": 7.5, "Nb": 9.9, "N": 13.6}}, "structure": {"cell": {"a": 5.261, "b": 3.037, "c": 5.356, "beta": 108.95}, "sites": [["Mg", "1a", 0, 0, 0], ["Mg", "1e", 0.5, 0.5, 0], ["Ti", "1f", 0, 0.5, 0.5], ["Nb", "1g", 0.5, 0, 0.5], ["N", "2m", 0.2432, 0, 0.7341], ["N", "2n", 0.2505, 0.5, 0.2602]], "relaxed_in": "r²SCAN", "starting_structure": "a calculated one from the Alexandria database"}, "ground_state": {"method": "r²SCAN", "program": "our DFT code", "energy_above_hull_meV_per_atom": 42, "magnetic_order": "none"}, "run_times": {"this_property": ["Our DFT code, r²SCAN single point with Bader charges (8 atoms, 1,008 k-points): 9 s on 16 vCPUs (AMD EPYC)."]}}